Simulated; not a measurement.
{"formula": "Pt3Zn3Ga", "space_group": "R-3m", "property": "Bader charges", "method": {"name": "r²SCAN, with Bader's analysis of the density", "program": "our DFT code", "known_error": "In our tests on over 100 crystals, our DFT code's and VASP's mean charges of an element differed by 0.01 e in the median, and by about 0.3 e at most, in perchlorates, where our DFT code's match a calculation with all the electrons."}, "notes": ["A Bader charge is not an oxidation state: in a salt it's usually smaller, and in an alloy it also counts how the atoms share the space.", "Our own script averages the atoms' charges, and gives any maximum of the density on a bond between two like atoms of a non-metal or metalloid to those atoms.", "Electrons between the atoms, as in an electride, count as an atom's unless the density has a maximum there.", "The values leave out spin–orbit coupling."], "values": {"mean_charges_e": {"Pt": -0.86, "Zn": 0.62, "Ga": 0.73}, "mean_basin_volumes_Å3": {"Pt": 20.3, "Zn": 12.0, "Ga": 12.8}}, "structure": {"cell": {"a": 8.491, "c": 5.261}, "sites": [["Pt", "9d", 0.5, 0, 0.5], ["Zn", "9e", 0.5, 0, 0], ["Ga", "3a", 0, 0, 0]], "relaxed_in": "r²SCAN", "starting_structure": "a calculated one from the Alexandria database"}, "ground_state": {"method": "r²SCAN", "program": "our DFT code", "energy_above_hull_meV_per_atom": 80, "magnetic_order": "none"}, "run_times": {"this_property": ["Our DFT code, r²SCAN single point with Bader charges (7 atoms, 10×10×10 k-mesh): 28 s on 4 vCPUs (AMD EPYC)."]}}